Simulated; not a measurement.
{"formula": "Sc7Cl12", "space_group": "R3", "property": "Bader charges", "method": {"name": "r²SCAN, with Bader's analysis of the density", "program": "our DFT code", "known_error": "In our tests on over 100 crystals, our DFT code's and VASP's mean charges of an element differed by 0.01 e in the median, and by about 0.3 e at most, in perchlorates, where our DFT code's match a calculation with all the electrons."}, "notes": ["Sites are numbered by element in the order of the structure's list, and are given only where an element's atoms differ by 0.05 e or more.", "A Bader charge is not an oxidation state: in a salt it's usually smaller, and in an alloy it also counts how the atoms share the space.", "Our own script averages the atoms' charges, and gives any maximum of the density on a bond between two like atoms of a non-metal or metalloid to those atoms.", "The remaining notes are on the crystal's structure and ground state.", "r²SCAN can choose the wrong magnetic order, or give one to a crystal that really has none."], "caution": "The crystal's structure or ground state is in some doubt; see the notes after the results.", "values": {"mean_charges_e": {"Sc": 1.34, "Cl": -0.78}, "charges_of_unlike_sites_e": {"Sc1": 1.71, "Sc2": 1.26, "Sc3": 1.29}, "mean_basin_volumes_Å3": {"Sc": 13.8, "Cl": 28.3}}, "structure": {"cell": {"a": 13.04, "c": 8.891}, "sites": [["Sc", "3a", 0, 0, 0], ["Sc", "9b", 0.0429, 0.8837, 0.3288], ["Sc", "9b", 0.1636, 0.0444, 0.6254], ["Cl", "9b", 0.0234, 0.439, 0.139], ["Cl", "9b", 0.0482, 0.875, 0.8163], ["Cl", "9b", 0.1032, 0.7466, 0.1521], ["Cl", "9b", 0.1861, 0.0519, 0.1449]], "relaxed_in": "r²SCAN", "starting_structure": "a calculated one from the Materials Project"}, "ground_state": {"method": "r²SCAN", "program": "our DFT code", "energy_above_hull_meV_per_atom": 22, "magnetic_order": "antiferromagnetic"}, "notes_on_the_results": {"notes": ["The remaining notes are on the crystal's structure and ground state.", "The crystal's relaxation began in space group R-3 with 19 atoms in the primitive cell, and didn't keep that symmetry.", "Without a U, the gap in r²SCAN of a compound with moments on an open d shell can be several times too narrow."]}, "run_times": {"this_property": ["Our DFT code, r²SCAN single point with Bader charges (38 atoms, 54 k-points, spin-polarised): 80 s on 16 vCPUs (AMD EPYC)."]}}